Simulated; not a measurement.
{"formula": "As2Se2S", "space_group": "R-3m", "property": "large polarons", "method": {"name": "r²SCAN+rVV10, by Fröhlich's model and Feynman's solution of it, from the band masses, the Born charges and the vibrations at Γ, with the response to a field in r²SCAN", "program": "dft", "known_error": "In our tests on six simple semiconductors and halides, the electrons' coupling lay within 20% of the value that follows from measurements in five (listed by Devreese, arXiv:cond-mat/0004497) and was half of it in CuCl (whose measured phonon we took from memory), and holes, edges of d or f bands and compounds of Pb, Bi or Po weren't tested."}, "notes": ["Spin–orbit coupling is left out. Where an edge is made of the levels of As or Se, other than s levels, it can change that carrier's mass severalfold, and the other values change with the mass.", "Masses are in electron masses, at the polar phonons' energy from each band edge, and α is the Fröhlich coupling. The model leaves out short-range forces, which can trap a carrier whatever its α.", "Here k is in the reciprocal vectors of the cell that is given."], "caution": "Some of these results are doubtful; see the notes after them.", "values": {"electron_frohlich_coupling": 0.387, "electron_polaron_binding_meV": 9.2, "electron_polaron_mass_m_e": 0.16, "hole_frohlich_coupling": null, "hole_polaron_binding_meV": null, "hole_polaron_mass_m_e": null, "mean_longitudinal_polar_phonon_meV": 24}, "structure": {"cell": {"a": 3.718, "c": 27.74}, "sites": [["As", "6c", 0, 0, 0.3924], ["Se", "6c", 0, 0, 0.2212], ["S", "3a", 0, 0, 0]], "relaxed_in": "r²SCAN+rVV10", "starting_structure": "a calculated one from the Alexandria database"}, "ground_state": {"method": "r²SCAN+rVV10", "program": "dft", "energy_above_hull_meV_per_atom": 46, "magnetic_order": "none"}, "notes_on_the_results": {"notes": ["ε∞ is 24.15 and ε₀ is 345, and 1/ε∞ − 1/ε₀, as a mean over directions, is 0.0388. The longitudinal polar modes that screen most lie between 16 and 34 meV.", "Electrons, at Γ: the conductivity mass is 0.15, and α uses ⟨√m⟩² = 0.16. Summed over the polar modes, α is 0.39, and with a mean phonon of 24 meV the length √(ħ/2mω) is 31.7 Å. The polaron is bound by 9.2 meV, and its mass is 0.16. By direction and band, the masses run from about 0.11 to 0.38 or more, so one mass stands for them only roughly. Another valley at a point near k = (0, 0.08, 0.94), 0.12 eV further from the gap, is left out.", "Holes, at Γ: the conductivity mass is 0.48, and α uses ⟨√m⟩² = 0.51. Summed over the polar modes, α is 0.64, and with a mean phonon of 25 meV the length √(ħ/2mω) is 17.4 Å. The polaron is bound by 16.1 meV, and its mass is 0.54. With the band's anisotropy, the coupling is taken to add to the polaron's mass as α = 0.73 would in a round band. None of these numbers for the holes counts as a value, since in r²SCAN+rVV10 another valley at a point near k = (0.2, 0, 1.39), or a flat stretch of the band, lies within 0.05 eV of their edge, and the model leaves that out.", "With so narrow a calculated gap, ε∞ and a light band's mass can be far off, and the polarons' values with them.", "The remaining notes are on the crystal's structure and ground state.", "Another structure of this formula, one from our own calculations in space group P1, lies 44 meV per atom below the crystal.", "At its size, the gap in r²SCAN+rVV10 is typically 20 to 40% too narrow, by our tests, and can be under half the real one."]}, "run_times": {"this_property": ["r²SCAN+rVV10 finite-difference Γ-point phonons with their ground state, 2 runs (5 atoms): 46 s (432 k-points) and 2.1 min (1,728 k-points) on 16 vCPUs (Intel Xeon).", "r²SCAN DFPT permittivity and Born charges with their ground state (5 atoms, 432 k-points, further k-points of its own for the field's response): 43 s on 16 vCPUs (AMD EPYC).", "r²SCAN+rVV10 single point with band energies, 3 runs (5 atoms, 338 k-points): from 8 s (bands at 12 k-points) to 16 s (bands at 56 k-points) on 4 vCPUs (Intel Xeon), summing to 36 s.", "Together these used 60 vCPU-minutes."]}}